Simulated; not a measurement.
{"film": "borosilicate glass with four B to 15 Si", "guest": "Zr", "charge": "+1", "method": "Plane-wave PAW DFT in our DFT code, at Γ, in fixed periodic cells with one added atom of the guest. Many starts were proposed by a learned potential, and r²SCAN found every structure here, with a cutoff of 330 eV, coarse grids and a held total spin. Energies are single points at those structures, with a free spin and the program's search for lower electronic states, in r²SCAN, r²SCAN+rVV10 and PBEsol at 570 eV, and in HSE06 and DD-PBE0 at 510 eV. (The cutoffs are smooth, and the program's warnings quote their upper ends, 10% higher.) Another method may prefer another site, spin or path than r²SCAN's. DD-PBE0 is PBE0 with 1/ε∞ of exact exchange, here 0.47. A full shell with a wide gap was tested for a magnetic state only in r²SCAN. There is no spin–orbit coupling, and no thermal or zero-point term. A cell's highest filled and lowest empty Kohn–Sham levels are given where they lie at the guest, shifted for its images, which can put them outside the gap.", "cells": "The film is modelled by 5 periodic cells, with no surface, which were chosen from 12 for a low energy and a wide gap. Each was built from chosen groups, with no dangling bond, by Wooten, Winer and Weaire's bond switching on our own rough springs, at a chosen 2.12 g/cm³, so its chemistry is assumed, and a deposited film has more defects. The learned potential PET-MAD-S 1.6 then relaxed each, with or without a brief anneal, and kept whichever of 40 or more local disturbances lowered it, and r²SCAN+rVV10 relaxed it to zero stress. This record uses 2 of them.", "check_against_measurements": "This film and charge haven't been checked. In the method's main check, which it missed, singly charged ions' barriers in SiO₂ and As₂Se₃ were about a quarter too low. Six looser comparisons were from 56% too low to 31% too high, and four disputed or doubtful measurements were missed by factors of 2 to 9.", "known_errors": "Cells' barriers scatter by a median 21% of their mean. A missed chain leaves a barrier too high, and a missed site too low. Searched twice as hard from another seed, 11 barriers under 2.8 eV moved by a mean of 7% (37% at worst). Higher ones are usually too high: 11 moved by a mean of 12% (39% at worst), mostly downwards. The RPA, at r²SCAN's structures, differed from 113 full shells' barriers by a mean of 4%, and VASP's r²SCAN from 14 barriers by 1%. In cells four times as large, 9 barriers at charge +1 moved by a mean of 1.4%, and 3 other saddles weren't found again. Real films have rarer and deeper traps, and other defects, than a few small cells do.", "film_alone": {"atoms_in_a_cell": {"Si": 30, "B": 8, "O": 72}, "density_g_per_cm3": 2.11, "r²SCAN_permittivity_at_Γ_as_a_median_of_three_cells": {"static": 3.62, "optical": 2.11}, "gap_at_Γ_eV": {"r²SCAN": 6.36, "r²SCAN+rVV10": 6.22, "PBEsol": 5.68, "HSE06": 7.48, "DD-PBE0": 10.54}}, "definitions": "A cell's barrier is the highest top on the lowest chain of hops found that takes the guest from its lowest site to a site at least 10 Å away, and counts from the lowest site. The search, in r²SCAN, pulled the guest from the low sites in many directions, ran elastic bands between some of them, converged the saddles that mattered, and relaxed to both sides of each. The other methods were run only at the first site and r²SCAN's one or two highest tops, so they can miss their own highest. It's that atom's own barrier, with no field and no other defect. The charge is the whole cell's, and the barrier has no correction for its images. The film's strain energy is that of its atoms as they stand, with the guest taken away, over the untouched film. Its lasting change compares the last site with the first, each emptied and relaxed. Two of the film's atoms count as bonded up to 0.33 Å over their covalent radii's sum, unless both are Si, Ge, B or P and they share two or more N, O or C neighbours. A bond is listed as broken or made only if their distance also changes by over 0.5 Å, and a metal's contacts with metals, Si or Ge aren't listed.", "this_charge's_mean_energy_over_the_stablest_at_mid-gap_eV": {"r²SCAN": 0.14, "HSE06": 0.0}, "mean_barrier_eV": {"r²SCAN": 3.04, "r²SCAN+rVV10": 3.03, "PBEsol": 2.87, "HSE06": 3.17, "DD-PBE0": 3.53}, "methods_spread_percent_of_r²SCAN's": 22, "methods_agree_on_the_cells'_order": true, "rates": {"about": "log₁₀ of the rate a second of such a move, from each method's mean barrier, with an assumed prefactor of 10¹³ a second, no field, and the film and the charge unchanged. An error of 0.2 eV is 1.5 powers of ten at 400 °C.", "100 °C": {"r²SCAN": -28.1, "r²SCAN+rVV10": -27.9, "PBEsol": -25.8, "HSE06": -29.8, "DD-PBE0": -34.7, "r²SCAN's_slowest_and_fastest_cells": [-33.2, -23.1]}, "400 °C": {"r²SCAN": -9.8, "r²SCAN+rVV10": -9.7, "PBEsol": -8.5, "HSE06": -10.7, "DD-PBE0": -13.4, "r²SCAN's_slowest_and_fastest_cells": [-12.6, -7.0]}}, "by_cell": {"cell 1": {"search": "372 pulls (37 of them drawing together atoms of the film that had lost a bond) and 20 bands met 203 sites and 25 converged saddles, in 23,364 force calls, of which the last 4,446 gained little or nothing.", "barrier_eV": {"r²SCAN": 2.67, "r²SCAN+rVV10": 2.7, "PBEsol": 2.8, "HSE06": 2.75, "DD-PBE0": 2.95}, "r²SCAN": {"lowest_site": {"film's_bonds_changed": {"broken": {"Si–O": 2}}, "neighbours_Å": "O 1.90, O 2.01, O 2.19, O 2.37, O 2.46, O 2.48", "guest's_Bader_charge_e": 2.45, "cell's_moment_μB": 1.0, "guest's_Hirshfeld_moment_μB": 0.34, "highest_filled_level": {"over_the_film's_valence_edge_eV": 2.17, "share_on_the_guest": 0.27}, "lowest_empty_level": {"over_the_film's_valence_edge_eV": 3.79, "share_on_the_guest": 0.32}, "film's_strain_energy_eV": 11.33, "atoms_within_3.6_Å_of_the_guest_xyz": "O 0.19 1.18 -1.47; O 1.68 -1.06 -0.35; O -2.12 -0.30 -0.43; O -0.81 1.88 1.18; O 1.58 1.35 1.32; O 0.65 -1.50 1.87; Si -1.65 -1.90 -1.24; Si 2.13 -1.69 1.06; Si 0.61 2.61 1.68; B -3.25 0.52 -0.42; Si -0.18 1.87 -2.90; Si 3.20 0.93 1.32"}, "highest_top": {"distance_from_the_lowest_site_Å": 8.5, "film's_bonds_changed_since_then": {"made": {"Si–O": 2}}, "neighbours_Å": "B 2.19, O 2.29, O 2.51, O 2.53, O 2.90", "guest's_Bader_charge_e": 1.36, "cell's_moment_μB": 1.0, "guest's_Hirshfeld_moment_μB": 0.9, "highest_filled_level": {"over_the_film's_valence_edge_eV": 2.57, "share_on_the_guest": 0.81}, "lowest_empty_level": {"over_the_film's_valence_edge_eV": 4.22, "share_on_the_guest": 0.78}, "film's_strain_energy_eV": 1.89, "atoms_within_3.6_Å_of_the_guest_xyz": "B -2.05 -0.65 -0.43; O -1.67 0.22 -1.55; O -1.36 -1.91 -0.65; O -1.07 2.26 -0.23; O -0.26 -1.91 1.64; Si -0.43 -2.85 0.28; O 1.01 -2.68 -0.45; Si -2.09 1.80 -1.48; O -3.31 -0.49 0.09"}, "hops": [{"top_eV": 1.88, "neighbours_at_the_top_Å": "O 1.91, O 1.91, O 2.16, O 2.88", "next_site_eV": 1.42, "neighbours_there_Å": "O 1.90, O 1.91, O 2.23, O 2.89", "guest_moves_Å": 2.5, "film's_largest_move_Å": 0.7}, {"top_eV": 2.29, "top_is": "the highest point of a pull or a band, as no saddle converged", "neighbours_at_the_top_Å": "O 1.89, O 1.97, O 2.51, O 2.59, B 2.64", "next_site_eV": 1.74, "neighbours_there_Å": "O 1.88, O 2.20, O 2.39", "guest_moves_Å": 0.9, "film's_largest_move_Å": 1.4, "lesser_sites_passed": 2}, {"top_eV": 2.66, "neighbours_at_the_top_Å": "O 1.87, O 2.31, O 2.34, O 2.34, B 2.45", "next_site_eV": 0.93, "neighbours_there_Å": "O 1.93, B 2.32, O 2.46, O 2.64, O 2.65", "guest_moves_Å": 1.7, "film's_largest_move_Å": 1.4, "lesser_sites_passed": 2}, {"top_eV": 1.88, "neighbours_at_the_top_Å": "O 2.32, O 2.42, O 2.47, O 2.58", "next_site_eV": 1.52, "neighbours_there_Å": "O 2.33, O 2.34, O 2.37", "guest_moves_Å": 3.1, "film's_largest_move_Å": 1.1}, {"top_eV": 1.9, "neighbours_at_the_top_Å": "O 2.41, O 2.54, O 2.73, O 3.00", "next_site_eV": 0.65, "neighbours_there_Å": "O 1.91, B 2.40, O 2.49, O 2.52, O 2.53", "guest_moves_Å": 3.0, "film's_largest_move_Å": 1.8, "lesser_sites_passed": 1}, {"top_eV": 2.67, "neighbours_at_the_top_Å": "B 2.19, O 2.29, O 2.51, O 2.53, O 2.90", "next_site_eV": 1.73, "neighbours_there_Å": "O 2.09, B 2.25, O 2.27, O 2.31, O 2.40, O 2.42", "guest_moves_Å": 3.7, "film's_largest_move_Å": 1.4}], "film's_bonds_changed_at_the_end": {"made": {"Si–O": 2}}, "lasting_change_in_the_film_eV": 0.0}}, "cell 2": {"search": "229 pulls (41 of them drawing together atoms of the film that had lost a bond) and 13 bands met 171 sites and 7 converged saddles, in 15,685 force calls, of which the last 8,154 gained little or nothing.", "barrier_eV": {"r²SCAN+rVV10": 3.37, "PBEsol": 2.94, "HSE06": 3.6, "DD-PBE0": 4.11}, "r²SCAN": {"lowest_site": {"film's_bonds_changed": {"broken": {"Si–O": 1}}, "neighbours_Å": "O 1.93, O 2.15, O 2.18, O 2.43, O 2.43, O 2.65", "guest's_Bader_charge_e": 2.19, "cell's_moment_μB": 1.0, "guest's_Hirshfeld_moment_μB": 0.8, "highest_filled_level": {"over_the_film's_valence_edge_eV": 2.82, "share_on_the_guest": 0.67}, "lowest_empty_level": {"over_the_film's_valence_edge_eV": 4.63, "share_on_the_guest": 0.67}, "film's_strain_energy_eV": 9.17, "atoms_within_3.6_Å_of_the_guest_xyz": "O -1.67 -0.50 -0.83; O 1.42 -0.57 -1.51; O 0.29 1.59 -1.47; O 1.66 -1.23 1.28; O -1.13 1.00 1.91; O 1.37 1.12 1.97; Si 1.26 0.72 -2.80; Si 0.06 1.97 2.49; Si 2.32 -0.16 2.36; Si 2.10 -2.02 -1.89; Si -2.96 -0.24 -1.81; Si -0.48 3.01 -1.77; O -0.01 -0.08 -3.55"}, "highest_top": {"distance_from_the_lowest_site_Å": 3.6, "film's_bonds_changed_since_then": {"broken": {"Si–O": 1}}, "neighbours_Å": "O 1.94, O 2.10, O 2.18, O 2.21, O 2.26, O 2.40, O 2.60", "guest's_Bader_charge_e": 2.65, "cell's_moment_μB": 1.0, "guest's_Hirshfeld_moment_μB": 0.02, "highest_filled_level": {"over_the_film's_valence_edge_eV": 1.97, "share_on_the_guest": 0.01}, "lowest_empty_level": {"over_the_film's_valence_edge_eV": 3.56, "share_on_the_guest": 0.67}, "film's_strain_energy_eV": 15.31, "atoms_within_3.6_Å_of_the_guest_xyz": "O -1.34 0.88 1.10; O 0.40 1.95 -0.67; O -1.22 0.46 -1.75; O 1.66 0.93 1.13; O 0.80 -0.72 -1.99; O -1.49 -1.82 0.46; O 2.37 -1.03 -0.21; Si -0.99 2.09 -1.60; Si 2.91 -0.14 1.08; Si 1.83 2.61 0.29; Si 2.42 -0.95 -1.87; Si -2.64 1.79 0.66; B -2.05 -1.80 1.78; O -1.19 -2.31 -2.00; Si -0.51 -1.23 -3.02; O -2.22 2.61 -0.68; Si -2.30 -2.51 -0.87"}, "hops": [{"top_eV": 1.47, "neighbours_at_the_top_Å": "O 1.89, O 2.19, O 2.25, O 2.41, O 2.83", "next_site_eV": 0.94, "neighbours_there_Å": "O 1.91, O 2.19, O 2.27, O 2.38, O 2.46, O 2.67", "guest_moves_Å": 3.1, "film's_largest_move_Å": 1.1}, {"neighbours_at_the_top_Å": "O 1.94, O 2.10, O 2.18, O 2.21, O 2.26, O 2.40, O 2.60", "next_site_eV": 1.99, "neighbours_there_Å": "O 1.95, O 2.01, O 2.17, O 2.24, O 2.30, O 2.40, O 2.53", "guest_moves_Å": 1.7, "film's_largest_move_Å": 1.6, "lesser_sites_passed": 2}, {"top_eV": 3.02, "neighbours_at_the_top_Å": "O 1.96, O 2.13, O 2.19, O 2.27, O 2.31, O 2.37, O 2.41", "next_site_eV": 0.98, "neighbours_there_Å": "O 1.96, O 2.11, O 2.15, O 2.44, O 2.47, O 2.64", "guest_moves_Å": 0.4, "film's_largest_move_Å": 1.4, "lesser_sites_passed": 1}, {"top_eV": 1.72, "top_is": "the highest point of a pull or a band, as no saddle converged", "neighbours_at_the_top_Å": "O 1.93, O 2.19, O 2.32, O 2.35, O 2.54, O 2.62, O 3.01", "next_site_eV": 0.75, "neighbours_there_Å": "O 1.90, O 2.15, O 2.19, O 2.35, O 2.36, O 2.99", "guest_moves_Å": 2.3, "film's_largest_move_Å": 0.7}, {"top_eV": 1.69, "top_is": "the highest point of a pull or a band, as no saddle converged", "neighbours_at_the_top_Å": "O 1.91, O 2.09, O 2.12, O 2.36, O 2.69", "next_site_eV": 0.97, "neighbours_there_Å": "O 1.91, O 2.14, O 2.16, O 2.28, O 2.63, O 2.85", "guest_moves_Å": 3.0, "film's_largest_move_Å": 0.5, "lesser_sites_passed": 1}, {"top_eV": 3.22, "top_is": "the highest point of a pull or a band, as no saddle converged", "neighbours_at_the_top_Å": "O 1.92, O 2.12, O 2.38, O 2.38", "next_site_eV": 1.76, "neighbours_there_Å": "O 1.76, O 2.36, O 2.37, O 2.41, O 2.58", "guest_moves_Å": 3.4, "film's_largest_move_Å": 3.0, "lesser_sites_passed": 2}], "film's_bonds_changed_at_the_end": {"broken": {"Si–O": 2}, "made": {"Si–Si": 1, "Si–O": 1}}, "lasting_change_in_the_film_eV": 8.41}}}, "doubts": ["Some of these results are doubtful; see the notes after them."], "notes_on_the_results": {"doubts": ["In cell 2 the guest leaves the film damaged, so a lower way probably exists, which may be a collective one."]}, "run_times": ["further relaxations at one charge, in r²SCAN at the searches' cutoff, in our DFT code, 2 runs (111 atoms): 229 to 287 s each on one H100.", "a stretch of the search for hops, in r²SCAN at the searches' cutoff, in our DFT code, 5 runs (111 atoms): 971 to 3,665 s each on one H100.", "searches for saddles and their ends with a learned potential, and not DFT, 4 runs (111 atoms): 657 to 853 s each on one shared H100.", "bands that could complete a lower chain, in r²SCAN at the searches' cutoff, in our DFT code (111 atoms): 180 s on one H100.", "single points in r²SCAN, with the search for lower states, in our DFT code, 7 runs (110 to 111 atoms): 92 to 810 s each on 8 vCPUs (AMD EPYC 9755).", "single points in r²SCAN, then r²SCAN+rVV10, then PBEsol, with the search for lower states, in our DFT code, 6 runs (111 atoms): 227 to 390 s each on 8 vCPUs (AMD EPYC 9755).", "single points in HSE06, then DD-PBE0, with the search for lower states, in our DFT code, 6 runs (111 atoms): 29 to 48 s each on one H100.", "relaxations of the film with the guest taken out, in r²SCAN at the searches' cutoff, in our DFT code, 2 runs (110 atoms): 340 to 771 s each on 4 vCPUs (AMD EPYC 9755)."]}